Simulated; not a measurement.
{"formula": "La2LuSe3", "space_group": "P-3m1", "property": "orbital make-up of the electronic states", "method": {"name": "r²SCAN+rVV10, with Löwdin's projections of the states", "program": "our DFT code", "known_error": "In our tests on 61 crystals, our DFT code and VASP agreed within 0.05 eV on a centre and 1 point on a share nine times in ten, but another choice of orbitals often changes a share by 10 to 60% of itself, and typically moves a centre by 0.1 eV, or by 0.3 for an early metal's d and 0.7 for a metal's p."}, "notes": ["Our DFT code projects the states on free atoms' orbitals, made orthogonal by Löwdin's method, and our own script averages over energy, so counts and shares are approximate.", "A shell's centre is the mean energy of the middle 80% of its filled states, over all its element's atoms, and its marks are the means around their 10% and 90% points. Its count includes its share of the bonds, so a formally empty shell has one too.", "Energies are from the Fermi level, and states are counted down to −12 eV, or −17 for La 5d, Lu 5d and Se 4p. A shell may have gaps between its marks, so its centre is a mean and needn't be a level. Weight in a distant band can pull a mark far out, and the centre too.", "Densities of states are of both spins, and are converged to about 5%, except beside narrow peaks and in dips. Those at the Fermi level are averaged over about 0.1 eV, so beside a steep edge they take in its tail.", "The rest of the states lies in shells that aren't named, such as most elements' outer s, or in no orbital, as between the atoms. Most metals' empty p shells aren't projected on, so their neighbours' counts and shares take in part of that weight.", "The d shells of La and Lu are wide enough to take in part of the neighbours' states, so their weight in the filled states and at the Fermi level can be too high.", "The f shell of La is empty in the free atom, so its count is mixed in from other states, and its weight in the filled states and at the Fermi level depends much on the projection.", "r²SCAN puts Lu's filled 4f levels too high, so their centre is too shallow.", "These states are calculated without spin–orbit coupling, which would split Lu 4f and Se 4p."], "structure": {"cell": {"a": 4.141, "c": 10.459}, "sites": [["La", "2d", "1/3", "2/3", 0.327], ["Lu", "1a", 0, 0, 0], ["Se", "1b", 0, 0, 0.5], ["Se", "2d", "1/3", "2/3", 0.8564]], "relaxed_in": "r²SCAN+rVV10", "starting_structure": "a calculated one from the Open Quantum Materials Database"}, "values": {"filled_shells": {"La 5d": {"electrons_per_atom": 2.2, "centre_eV": null, "lower_mark_eV": null, "upper_mark_eV": -0.3}, "La 4f": {"electrons_per_atom": 0.2, "centre_eV": -2.18, "lower_mark_eV": -4.9, "upper_mark_eV": -0.1}, "Lu 5d": {"electrons_per_atom": 2.1, "centre_eV": null, "lower_mark_eV": null, "upper_mark_eV": -0.4}, "Lu 4f": {"electrons_per_atom": 14.0, "centre_eV": -6.43, "lower_mark_eV": -6.5, "upper_mark_eV": -6.4}, "Se 4p": {"electrons_per_atom": 4.5, "centre_eV": -4.81, "lower_mark_eV": -6.1, "upper_mark_eV": -3.9}}, "states_at_the_fermi_level_per_eV_per_atom": 0.52, "mean_states_per_eV_per_atom_in_ranges_from_the_fermi_level": {"−1.5 to 0 eV": 0.31, "−0.3 to 0 eV": 0.49, "0 to 0.3 eV": 0.56, "0 to 1.5 eV": 0.98}, "shares_at_the_fermi_level_percent": {"La 5d": 53, "Lu 5d": 19, "La 4f": 14, "Se 4p": 6, "the rest": 8}, "states_at_the_fermi_level_per_eV_per_atom_of_its_element": {"La 5d": 0.82, "La 4f": 0.22, "Lu 5d": 0.6, "Lu 4f": 0.002, "Se 4p": 0.066}}, "ground_state": {"method": "r²SCAN+rVV10", "program": "our DFT code", "energy_above_hull_meV_per_atom": 9, "magnetic_order": "none"}, "notes_on_the_results": {"notes": ["Part of La 5d lies far down, among the s bands, which pull its lower mark down to −9.5 eV, and can pull its centre too, which comes out at −3.26 eV, so neither is given as a value.", "Part of Lu 5d lies far down, among the s bands, which pull its lower mark down to −12.2 eV, and can pull its centre too, which comes out at −4.49 eV, so neither is given as a value.", "Within 1.5 eV of the Fermi level the density of states, per eV and atom and averaged over about 0.1 eV, is highest (3.34) at the upper end of that range. Within 1.5 eV of the Fermi level it is lowest (0.13) at the lower end of that range."]}, "run_times": {"this_property": ["Our DFT code, r²SCAN+rVV10 single point with density of states (6 atoms, 400 k-points, 2,268-point k-mesh for the density of states): 32 s on 16 vCPUs (Intel Xeon)."]}}